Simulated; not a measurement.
{"formula": "Li2PtCl4", "space_group": "P4/mmm", "property": "refractive index and optical absorption", "method": {"name": "r²SCAN by independent particles, moved to HSE06's gap, without excitons, local fields, phonons or spin–orbit coupling", "program": "dft", "known_error": "In our tests on 54 crystals with direct gaps over 1.2 eV, it missed the refractive index measured below the gap by 3% on average, while Abbe numbers were about a quarter too high, and absorption near the edge was often only half the measured."}, "notes": ["If p, d or f levels of Pt form a band edge, spin–orbit coupling mixes them, which can brighten a weak or forbidden transition, though not one that parity forbids, and can shrink the spread between polarisations.", "The onsets share the error of HSE06's gap. We have no test on such crystals, and in our tests on nine compounds of Pd, Pt or Ir without moments, none an oxide, fluoride or chloride, HSE06 missed the measured gap by 0.3 eV on average, either way.", "The remaining notes are on the crystal's structure and ground state.", "In our tests on compounds of Rh, Ir, Pd, Pt or Au with oxygen or a halogen, the gap in r²SCAN was typically 30 to 50% narrower than HSE06's, which may itself be too wide."], "caution": "Some of these results are doubtful; see the notes after them.", "values": {"refractive_index_at_long_wavelengths": 1.87, "electronic_permittivity": 3.51, "refractive_index_at_589_nm": 1.92, "refractive_index_at_589_nm_by_polarisation": {"across c": 1.97, "along c": 1.81}, "birefringence_at_long_wavelengths": 0.154, "birefringence_at_589_nm": 0.16, "abbe_number": null, "onset_of_direct_absorption_at_1_per_μm_eV": 4.98, "onset_above_band_gap_eV": 2.61, "onset_of_direct_absorption_at_10_per_μm_eV": 5.16, "direct_absorption_at_589_nm_per_μm": 0, "efficiency_of_an_ideal_solar_cell_0.5_μm_thick_by_direct_absorption_percent": 0.1}, "structure": {"cell": {"a": 6.589, "c": 3.493}, "sites": [["Li", "2e", 0, 0.5, 0.5], ["Pt", "1a", 0, 0, 0], ["Cl", "4j", 0.2467, 0.2467, 0]], "relaxed_in": "r²SCAN", "starting_structure": "a guess, made by putting other elements into another crystal's structure, and relaxing or resizing it with learned potentials"}, "ground_state": {"method": "r²SCAN", "program": "dft", "energy_above_hull_meV_per_atom": 149, "magnetic_order": "none"}, "notes_on_the_results": {"notes": ["Every transition is moved up by 1.17 eV, which makes the least direct gap 2.72 eV, as in HSE06. The band gap in HSE06 is 2.37 eV, and without phonons nothing is absorbed between the two.", "The transition across r²SCAN's least direct gap, at A, is forbidden or nearly so: its Kane energy 2|p|²/m is under 0.01 eV. The first transition at that point whose mean Kane energy is 1 eV or more lies 2.86 eV higher.", "Direct absorption that is under 1 per μm, but can still matter in a thick piece, begins at the least direct gap of 2.72 eV.", "Some polarisation reaches 1 per μm at 4.97 eV, and at 5.58 eV all of them do, a spread of 0.61 eV. By axis, it is first reached at 5.58 eV across c and 4.97 eV along c.", "Up to 10 eV, the mean ε₂, smoothed by 0.1 eV, has a peak of 4.4 at 6.7 eV.", "The mean index rises by 0.0310 from 656 to 486 nm, for an Abbe number of 29.6, which doesn't count, since the crystal absorbs at or near those wavelengths.", "Sunlight (AM1.5G) offers 7.9 mA/cm² above the band gap of 2.37 eV, of which a film 500 nm thick on a mirror, with no reflection at its front, absorbs 0.1 by direct transitions. With only the radiative loss of a perfect absorber with that gap, a film's efficiency would be 0.1%. With so indirect a gap a real film also absorbs with a phonon's help, as silicon does, and could be far more efficient.", "Spin–orbit coupling, which is left out, narrows the least direct gap by 0.07 eV, and may move the onsets by as much.", "The remaining notes are on the crystal's structure and ground state.", "Another structure of this formula, one built by analogy with a form of Cs₂PtCl₄, in space group Cmcm, lies 60 meV per atom below the crystal."]}, "run_times": {"this_property": ["HSE06 single point with band energies (7 atoms, 108 k-points, bands at 4 k-points): 9 s on 16 vCPUs (Intel Xeon).", "r²SCAN single point with independent-particle optics (7 atoms, 108 k-points, 61 bands, k·p interpolation between the k-points): 48 s on 4 vCPUs (Intel Xeon).", "r²SCAN single point with independent-particle optics (7 atoms, 108 k-points, 1 k-point for the optics, 18 empty bands): 9 s on 4 vCPUs (Intel Xeon).", "Together these used 6.2 vCPU-minutes."]}}